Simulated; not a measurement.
{"formula": "Na4Be2SnSi6O18·2H2O", "space_group": "C2/c", "property": "surface energy and band edges", "of": {"face": "(1 0 0)", "termination": "half a plane of Be, with 2 O at 0.76 Å beneath it as cut"}, "method": {"name": "r²SCAN on a slab, with HSE06 for the band edges that are marked so", "program": "dft", "known_error": "In our tests on ten faces, ionisation energies were on average 0.4 eV off in HSE06 and 0.8 in r²SCAN, and up to 1.1 and 1.7 too low (MgO), and seven faces' affinities 0.3 and 0.4 eV off on average, and up to 0.9 and 1.2; the surface energy is untested."}, "notes": ["The cut leaves half of one plane on each side, and a face that ends in a whole plane can have very different values.", "The cut breaks 9.0 Be–O (1.58 to 1.67 Å) and 9.0 Na–O (2.37 to 2.38 Å) bonds per nm², for the two new faces together.", "The slab is bare and stoichiometric. A learned potential (PET-OMat) chose its cut and starting positions, from which r²SCAN relaxed it, with its middle held. A reconstruction may have been missed.", "The values leave out spin–orbit coupling.", "The remaining notes are on the crystal's structure and ground state.", "The gap in r²SCAN is typically 20 to 30% too narrow, by our tests."], "caution": "Some of these results are doubtful; see the notes after them.", "structure": {"cell": {"a": 20.633, "b": 7.417, "c": 12.001, "beta": 117.33}, "sites": [["Na", "8f", 0.0535, 0.2328, 0.2002], ["Na", "8f", 0.243, 0.0592, 0.268], ["Be", "4e", 0, 0.5787, 0.25], ["Be", "4e", 0, 0.8936, 0.25], ["Sn", "4c", 0.25, 0.25, 0], ["H", "8f", 0.1847, 0.1389, 0.4168], ["H", "8f", 0.1881, 0.3447, 0.4015], ["Si", "8f", 0.1021, 0.0574, 0.9994], ["Si", "8f", 0.1041, 0.4645, 0.9939], ["Si", "8f", 0.1173, 0.24, 0.6968], ["O", "8f", 0.0398, 0.454, 0.3693], ["O", "8f", 0.0435, 0.0194, 0.3675], ["O", "8f", 0.0552, 0.2633, 0.7408], ["O", "8f", 0.0837, 0.2637, 0.0271], ["O", "8f", 0.1008, 0.0548, 0.6157], ["O", "8f", 0.1196, 0.4149, 0.6177], ["O", "8f", 0.1816, 0.231, 0.3559], ["O", "8f", 0.1819, 0.4553, 0.9909], ["O", "8f", 0.1858, 0.0528, 0.0203], ["O", "8f", 0.2, 0.2193, 0.8083]], "relaxed_in": "r²SCAN", "starting_structure": "a calculated one from the Materials Project", "slab": {"atoms": 222, "thickness_A": 27.5, "surface_cell": {"a": 7.42, "b": 12.0, "gamma": 90.0}}}, "values": {"surface_energy_J_per_m2": 0.68, "ionisation_energy_eV": 7.21, "electron_affinity_eV": 2.22, "ionisation_energy_hse06_eV": 8.07, "electron_affinity_hse06_eV": 1.92, "gap_at_face_eV": 5.0, "tensile_surface_stress_averaged_over_directions_N_per_m": -0.3, "outer_atoms_move_out_from_slab_middle_A": {"Be": -0.65}}, "ground_state": {"method": "r²SCAN", "program": "dft", "energy_above_hull_meV_per_atom": 0, "magnetic_order": "none"}, "notes_on_the_results": {"notes": ["Relaxing forms new Be–O bonds of 1.53 Å in place of severed ones.", "It moves Be atoms by up to 1.7 Å, so the values are of a face that has rearranged, and may no longer end as it was cut."]}, "run_times": {"this_property": ["The learned potential PET-OMat, first guess at the structure, which DFT may not use (74 atoms): 22 s on 4 vCPUs (AMD EPYC).", "The learned potential PET-OMat, screening and relaxations of candidate slabs, 4 runs: from 9 s (at most 128 atoms) to 16 min (at most 200 atoms, 8 faces) on 16 vCPUs, summing to 28 min.", "r²SCAN relaxation in a fixed cell, 6 runs (cell with vacuum): from 59 s (148 atoms, 4 k-points, 9 steps) to 7.4 min (222 atoms, 4 k-points, 15 steps) on 16 vCPUs, summing to 16 min.", "r²SCAN single point, 9 runs: from 18 s (74 atoms, 18 k-points) to 2.4 min (222 atoms, 4 k-points, cell with vacuum) on 16 vCPUs, summing to 8.4 min.", "r²SCAN single point with band energies, 5 runs: from 6 s (74 atoms, 9 k-points, bands at 1 k-point) to 6.2 min (222 atoms, 4 k-points, bands at 14 k-points, cell with vacuum) on 16 vCPUs, summing to 17 min.", "HSE06 single point (74 atoms, 9 k-points): 36 s on 32 vCPUs (Intel Xeon).", "HSE06 single point (148 atoms, 2 k-points, cell with vacuum): 4.5 min on 16 vCPUs (Intel Xeon).", "Together these used 20 vCPU-hours.", "These runs were for 3 cuts of its faces together."]}}